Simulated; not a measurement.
{"formula": "Ag2V2O7", "space_group": "C2/c", "property": "relaxed structure and formation energy", "method": {"name": "r²SCAN", "program": "dft", "known_error": "On oxides and halides in our tests, it missed measured formation enthalpies by 0.07 eV per atom and volumes by 1% on average. Its competing phases and elements may have used any of our builds. Put on one zero, their energies agreed within 0.13 meV per atom in nine of ten, but about one magnetic run in fifty ended in another state."}, "notes": ["A learned potential took the relaxation's first steps, and DFT finished it. No distortion of lower symmetry was looked for, except any that an order of spins or orbitals brings, so the crystal may be unstable against one.", "The hull is built from a list of measured and predicted phases of these elements, in the same method. Most of those were relaxed by a learned potential and then loosely by DFT, which in a few left the potential's cell as it was.", "In our tests the cohesive energies of 22 transition metals missed by 0.4 eV per atom on average, and a compound carries its elements' errors in proportion.", "A label such as O1 counts that element's sites, in the structure's order.", "The formation energy is relative to fcc Ag, bcc V and O₂ molecules.", "r²SCAN can choose the wrong magnetic order, or give one to a crystal that really has none."], "caution": "Some of these results are doubtful; see the notes after them.", "values": {"formation_energy_eV_per_atom": -1.635, "energy_above_hull_meV_per_atom": 53, "cohesive_energy_eV_per_atom": 4.81, "band_gap_eV": 0.54, "gap_is_direct": false, "least_direct_gap_eV": 0.66, "density_g_per_cm3": 4.19, "volume_Å3_per_atom": 15.47, "magnetic_order": "antiferromagnetic", "kind_of_order_is_decided_in_this_method": true, "net_moment_μB_per_formula_unit": 0.0, "dimensions_of_bonding": 3, "is_polar": false, "nearest_neighbours_Å": {"V–O": 1.65, "Ag–O": 2.09}, "neighbours": {"Ag": "5 O (4 at 2.09 to 2.14 and 1 at 2.59 Å) [distorted AgO₅ square pyramid]", "V": "4 O at 1.65 to 1.78 Å [VO₄ tetrahedron]", "O1": "2 V at 1.78 Å (137° apart)", "O2": "1 V at 1.69 Å and 2 Ag at 2.11 and 2.59 Å", "O3": "1 V at 1.65 Å and 1 Ag at 2.09 Å (V–O–Ag 154°)", "O4": "1 V at 1.75 Å and 2 Ag at 2.13 and 2.14 Å"}, "shortest_distances_of_other_pairs_Å": {"Ag–V": 3.31, "V–V": 3.31, "Ag–Ag": 3.35}, "lowest_mixture_of_other_formulas": [{"formula": "AgVO3", "space_group": "Cm", "share_of_atoms": 0.909, "formation_energy_eV_per_atom": -1.854, "structure_is_from": "the Materials Project"}, {"formula": "O2", "space_group": "C2/m", "share_of_atoms": 0.091, "formation_energy_eV_per_atom": -0.028, "structure_is_from": "the Materials Project"}], "energy_above_that_mixture_meV_per_atom": 53}, "structure": {"cell": {"a": 8.242, "b": 8.695, "c": 10.373, "beta": 113.68}, "sites": [["Ag", "8f", 0.2042, 0.0612, 0.4887], ["V", "8f", 0.214, 0.2753, 0.7827], ["O", "4e", 0, 0.65, 0.25], ["O", "8f", 0.1344, 0.1038, 0.1061], ["O", "8f", 0.2345, 0.1014, 0.8523], ["O", "8f", 0.2409, 0.2558, 0.6241]], "relaxed_in": "r²SCAN", "before_relaxation": {"source": "a guess, made by putting other elements into another crystal's structure, and relaxing or resizing it with learned potentials", "space_group": "C2/c", "cell": {"a": 8.23, "b": 8.703, "c": 10.404, "beta": 109.95}, "sites": [["Ag", "8f", 0.2046, 0.0579, 0.4909], ["V", "8f", 0.2114, 0.2739, 0.7788], ["O", "4e", 0, 0.6504, 0.25], ["O", "8f", 0.14, 0.1063, 0.1152], ["O", "8f", 0.2248, 0.0998, 0.8477], ["O", "8f", 0.24, 0.2535, 0.6177]]}}, "notes_on_the_results": {"notes": ["Through its 5 O, Ag shares edges with 2 Ag, and corners with 5 V. Through its 4 O, V shares corners with 5 Ag and 1 V (V–O–V 137°).", "Another structure of this formula, one built by analogy in space group Fdd2, lies 11 meV per atom above the crystal.", "The relaxed crystal is itself among the listed phases, one built by analogy with a form of Cu₂V₂O₇.", "The band gap is indirect, from the zone-boundary point k = (0, 1, 0) to a point near k = (0.26, 0, −0.37). The least direct gap lies at a point near k = (0.59, 0, −0.63). Here k is in the reciprocal axes of the conventional cell.", "Without a U, the gap in r²SCAN of a compound with moments on an open d shell can be several times too narrow."]}, "run_times": {"relaxation_and_ground_state": ["The learned potential PET-OMat, first guess at the structure, which DFT may not use (22 atoms): 13 s on 4 vCPUs (AMD EPYC).", "r²SCAN single point, 4 runs (22 atoms): from 20 s (60 k-points, light settings) to 49 s (30 k-points, spin-polarised) on 4 vCPUs (Intel Xeon), summing to 2.3 min.", "r²SCAN single point, 10 runs: from 7 s (22 atoms, 60 k-points, spin-polarised, light settings) to 54 s (22 atoms, 120 k-points, spin-polarised) on 16 vCPUs, summing to 4.2 min.", "r²SCAN relaxation, 4 runs (22 atoms): from 47 s (120 k-points, 9 steps) to 61 s (120 k-points, spin-polarised, 7 steps) on 16 vCPUs (Intel Xeon), summing to 3.6 min.", "r²SCAN single point with band energies, 2 runs (22 atoms, 120 k-points, spin-polarised): 98 s (bands at 39 k-points) and 2.0 min (bands at 127 k-points) on 16 vCPUs (Intel Xeon).", "Together these used 3.2 vCPU-hours."]}}